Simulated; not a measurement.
{"material": "amorphous Ta₀.₆Hf₀.₄O₂.₃ on Si", "family": "amorphous insulators on silicon, germanium and other cubic channels", "design": {"channel": "Si", "host": "Ta", "guest": "Hf", "share": 0.4, "nitrogen": 0}, "what": "one periodic stack of amorphous Ta₀.₆Hf₀.₄O₂.₃ and Si(001), with two interfaces", "formula": "Hf13Ta20O92Si88", "method": "A stack is periodic, with two abrupt interfaces on Si(001), and has no native oxide, interlayer, hydrogen or fixed charge. The insulator has just enough extra anions to take the electrons of the faces' cut bonds. The insulator was melted and quenched between the faces by the learned potential PET-MAD, with every mass set to 25 u, under restraints that keep the channel whole, its back bonds free of anions, the anions apart and the film unpolarised. Then r²SCAN relaxed it for up to about eight steps at one k-point, with the channel's inner planes held, and lined up the two sides by the potentials at their atoms. The insulator's edges are medians over 6 cells of the glass alone, which PET-MAD quenched and r²SCAN relaxed. They are from PBE0 with 1/ε∞ of exact exchange, in one snapshot of PET-MAD's zero-point and 300 K vibrations. The channel's edges are HSE06's at r²SCAN's lattice, with the valence edge raised as spin–orbit coupling raises r²SCAN's. The code is our DFT code, but for the channel's lattice and spin–orbit shift and the glass's ε∞, which are VASP's.", "check_against_measurements": {"summary": "This method failed its check, against internal photoemission from one group on 12 channels and photoemission from seven groups on silicon. Between channels, a change in the insulator's conduction edge over the channel's valence edge was 0.68 eV off (root mean square), where 0.5 was allowed and predicting no change gives 0.70. A change of insulator was 0.69 eV off for electrons, against 0.64, and 0.87 for holes, against 0.92. Without silica, both were about twice as far off as predicting no change. Against internal photoemission, the conduction edges of insulators other than silica lay 0.5 eV too low on silicon, on average, and 0.5 eV too high on germanium. Barriers for holes were 0.7 eV too high on average, and Al₂O₃'s and HfO₂'s on silicon 0.9 to 2.3 eV too high. Nine of the alloy channels weren't compared, SiGe among them. The channel's gap, which the barrier for electrons subtracts, is unchecked, as are the density, the permittivity and the bonds.", "properties": {}}, "caveats": ["The potential feels no long-range field, and it sets where the ions near the interface end up, and so the interface's dipole. Melting eight pairs again in r²SCAN moved their mean barriers by up to 0.7 eV, and the standard errors leave that out.", "A stack has a gap if r²SCAN gives it over 0.3 eV at its one k-point. The others are averaged in, and the mean is unsound if they are the majority.", "By our own rule, a cell is partly crystallised if its cations' strongest Bragg peak is over half a perfect crystal's. Glassy ones have 0.15 to 0.4 of it, and some lie between.", "The hybrid's gaps of these glasses can miss those of real films by about 2 eV either way. Silica's is 9.9 eV against a measured 8.9 (Afanas'ev and Stesmans, 2000)."], "against_photoemission": "This very pair wasn't compared. In the check's Ta₂O₅ on Si, the barrier for holes is 0.53 eV above one group's measured value. This design may miss by another amount.", "this_stack": {"electron_barrier_ev": 0.553, "hole_barrier_ev": 3.962, "r2scan_gap_at_one_k_point_ev": 1.131}, "mean_of_all_stacks": {"electron_barrier_ev": 0.899, "hole_barrier_ev": 3.616, "percent_with_a_gap": 100.0}, "partly_crystallised": false, "strongest_bragg_peak_of_the_cations": 0.342, "mean_atom_of_the_channel_faces": {"bonds_to_insulator_anions": 2.062, "bonds_to_insulator_cations": 0.0, "bonds_along_the_face": 0.0, "share_with_under_four_bonds": 0.0}, "largest_force_left_ev_angstrom": 0.063, "quench_ps": 13.8, "structure_from_learned_potential": {"lattice_angstrom": [[10.88, 0.0, 0.0], [0.0, 10.88, 0.0], [0.0, 0.0, 31.602]], "sites_fractional": [["Si", 0.0259, 0.0171, 0.4304], ["Si", 0.2232, 0.2335, 0.4341], ["Si", 0.9771, 0.4928, 0.425], ["Si", 0.259, 0.7591, 0.429], ["Si", 0.4629, 0.9727, 0.4338], ["Si", 0.7719, 0.2815, 0.4344], ["Si", 0.5162, 0.5179, 0.4319], ["Si", 0.7181, 0.7281, 0.4285], ["Si", 0.1246, 0.376, 0.388], ["Si", 0.3693, 0.1265, 0.3909], ["Si", 0.1236, 0.8735, 0.3862], ["Si", 0.3735, 0.6204, 0.3877], ["Si", 0.6228, 0.3743, 0.3893], ["Si", 0.8706, 0.1241, 0.3924], ["Si", 0.6144, 0.8774, 0.3893], ["Si", 0.8653, 0.6301, 0.3844], ["Si", 0.9968, 0.2478, 0.3459], ["Si", 0.2508, 0.001, 0.3446], ["Si", 0.9973, 0.7511, 0.3438], ["Si", 0.2498, 0.4974, 0.3446], ["Si", 0.4979, 0.2477, 0.3466], ["Si", 0.7479, 0.9999, 0.3471], ["Si", 0.4967, 0.749, 0.3445], ["Si", 0.7452, 0.4968, 0.3436], ["Si", 0.125, 0.125, 0.3012], ["Si", 0.375, 0.375, 0.3012], ["Si", 0.125, 0.625, 0.3012], ["Si", 0.375, 0.875, 0.3012], ["Si", 0.625, 0.125, 0.3012], ["Si", 0.875, 0.375, 0.3012], ["Si", 0.625, 0.625, 0.3012], ["Si", 0.875, 0.875, 0.3012], ["Si", 0.0, 0.0, 0.2582], ["Si", 0.25, 0.25, 0.2582], ["Si", 0.0, 0.5, 0.2582], ["Si", 0.25, 0.75, 0.2582], ["Si", 0.5, 0.0, 0.2582], ["Si", 0.75, 0.25, 0.2582], ["Si", 0.5, 0.5, 0.2582], ["Si", 0.75, 0.75, 0.2582], ["Si", 0.125, 0.375, 0.2152], ["Si", 0.375, 0.125, 0.2152], ["Si", 0.125, 0.875, 0.2152], ["Si", 0.375, 0.625, 0.2152], ["Si", 0.625, 0.375, 0.2152], ["Si", 0.875, 0.125, 0.2152], ["Si", 0.625, 0.875, 0.2152], ["Si", 0.875, 0.625, 0.2152], ["Si", 0.0, 0.25, 0.1721], ["Si", 0.25, 0.0, 0.1721], ["Si", 0.0, 0.75, 0.1721], ["Si", 0.25, 0.5, 0.1721], ["Si", 0.5, 0.25, 0.1721], ["Si", 0.75, 0.0, 0.1721], ["Si", 0.5, 0.75, 0.1721], ["Si", 0.75, 0.5, 0.1721], ["Si", 0.125, 0.125, 0.1291], ["Si", 0.375, 0.375, 0.1291], ["Si", 0.125, 0.625, 0.1291], ["Si", 0.375, 0.875, 0.1291], ["Si", 0.625, 0.125, 0.1291], ["Si", 0.875, 0.375, 0.1291], ["Si", 0.625, 0.625, 0.1291], ["Si", 0.875, 0.875, 0.1291], ["Si", 0.9977, 0.0055, 0.0865], ["Si", 0.2438, 0.2523, 0.0846], ["Si", 0.9989, 0.5048, 0.0847], ["Si", 0.247, 0.7512, 0.085], ["Si", 0.5012, 0.0017, 0.0843], ["Si", 0.7425, 0.2532, 0.0868], ["Si", 0.4964, 0.5082, 0.0883], ["Si", 0.744, 0.7514, 0.0842], ["Si", 0.1189, 0.3784, 0.0398], ["Si", 0.375, 0.1313, 0.0424], ["Si", 0.1264, 0.8871, 0.0433], ["Si", 0.3777, 0.6256, 0.0427], ["Si", 0.6149, 0.3836, 0.0479], ["Si", 0.8621, 0.1224, 0.0445], ["Si", 0.6212, 0.8737, 0.0383], ["Si", 0.8714, 0.6295, 0.041], ["Si", 0.9528, 0.2754, 0.0049], ["Si", 0.277, 0.9831, 0.9992], ["Si", 0.9762, 0.7866, 0.0037], ["Si", 0.2734, 0.4842, 0.0001], ["Si", 0.4806, 0.2829, 0.0034], ["Si", 0.7648, 0.9838, 0.9965], ["Si", 0.4767, 0.7651, 0.995], ["Si", 0.8044, 0.508, 0.9831], ["O", 0.1736, 0.3642, 0.9252], ["Ta", 0.1474, 0.8594, 0.7972], ["O", 0.5754, 0.3704, 0.5513], ["O", 0.4127, 0.6983, 0.7332], ["Hf", 0.5246, 0.6782, 0.7887], ["O", 0.4353, 0.1897, 0.5386], ["O", 0.4449, 0.8161, 0.5523], ["O", 0.2477, 0.5662, 0.8801], ["O", 0.27, 0.308, 0.5725], ["O", 0.0043, 0.5583, 0.4695], ["O", 0.7478, 0.7087, 0.9029], ["O", 0.1219, 0.499, 0.7912], ["O", 0.1947, 0.722, 0.5659], ["Hf", 0.7908, 0.3492, 0.8361], ["Hf", 0.0243, 0.8738, 0.7082], ["O", 0.1574, 0.6393, 0.6945], ["Ta", 0.1134, 0.3645, 0.5822], ["O", 0.9991, 0.9406, 0.8137], ["Ta", 0.5891, 0.5997, 0.9092], ["O", 0.0211, 0.7458, 0.7656], ["O", 0.5794, 0.1384, 0.6923], ["Ta", 0.5772, 0.9941, 0.8215], ["O", 0.7415, 0.2775, 0.485], ["O", 0.2349, 0.5773, 0.9618], ["O", 0.7734, 0.0214, 0.521], ["O", 0.8798, 0.5632, 0.7186], ["O", 0.7482, 0.95, 0.8376], ["Ta", 0.1939, 0.0093, 0.8941], ["O", 0.5677, 0.04, 0.582], ["O", 0.4572, 0.46, 0.4738], ["Hf", 0.4641, 0.3135, 0.8018], ["Hf", 0.7442, 0.7059, 0.6973], ["Hf", 0.0954, 0.6373, 0.5159], ["O", 0.7242, 0.4751, 0.884], ["O", 0.6214, 0.622, 0.4442], ["O", 0.4126, 0.5211, 0.7924], ["O", 0.8608, 0.5524, 0.829], ["O", 0.9201, 0.7515, 0.6789], ["O", 0.713, 0.6531, 0.6365], ["Ta", 0.5491, 0.2279, 0.5826], ["Ta", 0.861, 0.5929, 0.8905], ["Hf", 0.7748, 0.3578, 0.5396], ["O", 0.473, 0.2768, 0.6312], ["O", 0.8612, 0.1788, 0.8138], ["O", 0.5685, 0.2179, 0.9689], ["Ta", 0.7158, 0.0436, 0.7031], ["O", 0.2338, 0.9604, 0.8368], ["Hf", 0.0083, 0.5619, 0.6645], ["O", 0.938, 0.3891, 0.6723], ["O", 0.4516, 0.2263, 0.9014], ["O", 0.8942, 0.9741, 0.7349], ["O", 0.7106, 0.224, 0.8811], ["O", 0.32, 0.3688, 0.8424], ["O", 0.6708, 0.5338, 0.9633], ["O", 0.6705, 0.6604, 0.7539], ["O", 0.024, 0.6621, 0.8795], ["O", 0.7313, 0.2161, 0.5821], ["O", 0.0332, 0.0597, 0.8947], ["O", 0.551, 0.6508, 0.8526], ["O", 0.0929, 0.9508, 0.6541], ["Ta", 0.8049, 0.6684, 0.5853], ["O", 0.2071, 0.7124, 0.4743], ["O", 0.8804, 0.3898, 0.7729], ["O", 0.6651, 0.406, 0.7], ["O", 0.548, 0.0067, 0.8817], ["O", 0.2247, 0.182, 0.8836], ["O", 0.4864, 0.0051, 0.4833], ["Ta", 0.611, 0.1376, 0.9163], ["O", 0.8825, 0.3811, 0.4344], ["Ta", 0.8508, 0.0211, 0.7969], ["Hf", 0.7622, 0.0226, 0.5861], ["O", 0.942, 0.7334, 0.5362], ["O", 0.2511, 0.0021, 0.5699], ["O", 0.8741, 0.8847, 0.9861], ["O", 0.9062, 0.5298, 0.9444], ["O", 0.6836, 0.033, 0.7683], ["O", 0.0448, 0.7365, 0.9614], ["Ta", 0.1544, 0.6784, 0.92], ["Ta", 0.3552, 0.6925, 0.5783], ["O", 0.3929, 0.5439, 0.5559], ["O", 0.9606, 0.341, 0.8716], ["O", 0.234, 0.0362, 0.953], ["O", 0.7587, 0.5429, 0.5498], ["O", 0.1233, 0.1234, 0.4454], ["O", 0.3606, 0.8646, 0.4391], ["Ta", 0.8265, 0.3633, 0.7162], ["O", 0.0836, 0.1912, 0.6071], ["O", 0.1319, 0.4662, 0.6287], ["O", 0.9845, 0.9432, 0.4741], ["O", 0.1774, 0.9192, 0.7443], ["O", 0.2472, 0.7143, 0.8087], ["O", 0.7164, 0.0371, 0.951], ["O", 0.464, 0.4753, 0.908], ["O", 0.7579, 0.8351, 0.5706], ["Ta", 0.8649, 0.8811, 0.5113], ["O", 0.9487, 0.3497, 0.5565], ["O", 0.9581, 0.9823, 0.5718], ["O", 0.9521, 0.6157, 0.6082], ["O", 0.6769, 0.8711, 0.6995], ["O", 0.158, 0.477, 0.5361], ["O", 0.8132, 0.1953, 0.7167], ["Hf", 0.5062, 0.3167, 0.6922], ["O", 0.8344, 0.3665, 0.9968], ["Ta", 0.3316, 0.6258, 0.6896], ["Ta", 0.1031, 0.0262, 0.6004], ["Hf", 0.4248, 0.9977, 0.5415], ["O", 0.271, 0.2913, 0.4778], ["O", 0.3759, 0.7047, 0.6386], ["Hf", 0.9581, 0.571, 0.7778], ["O", 0.7887, 0.0321, 0.648], ["O", 0.3938, 0.4717, 0.6837], ["O", 0.2202, 0.8287, 0.9063], ["O", 0.3695, 0.3718, 0.9788], ["O", 0.3724, 0.872, 0.9872], ["O", 0.7722, 0.794, 0.4717], ["O", 0.484, 0.1348, 0.8117], ["Hf", 0.3692, 0.3774, 0.5224], ["Ta", 0.2611, 0.5445, 0.8218], ["O", 0.415, 0.2912, 0.7441], ["Ta", 0.0596, 0.246, 0.9051], ["Ta", 0.342, 0.3535, 0.9033], ["O", 0.9875, 0.2231, 0.9577], ["O", 0.6349, 0.3618, 0.8042], ["O", 0.4991, 0.858, 0.8007], ["O", 0.5099, 0.7133, 0.9473]]}, "structure_after_r2scan": {"lattice_angstrom": [[10.88, 0.0, 0.0], [0.0, 10.88, 0.0], [0.0, 0.0, 31.602]], "sites_fractional": [["Si", 0.0291, 0.0171, 0.4282], ["Si", 0.2229, 0.2318, 0.431], ["Si", 0.9791, 0.4908, 0.4264], ["Si", 0.2649, 0.7629, 0.4285], ["Si", 0.4661, 0.9751, 0.4319], ["Si", 0.7756, 0.2805, 0.4343], ["Si", 0.5193, 0.5175, 0.4315], ["Si", 0.7198, 0.725, 0.4282], ["Si", 0.1235, 0.3768, 0.3876], ["Si", 0.3716, 0.1271, 0.3897], ["Si", 0.1262, 0.8721, 0.3856], ["Si", 0.3761, 0.6211, 0.3882], ["Si", 0.6261, 0.3738, 0.3899], ["Si", 0.8721, 0.1246, 0.3922], ["Si", 0.6174, 0.8766, 0.3895], ["Si", 0.8682, 0.6281, 0.3854], ["Si", 0.9969, 0.2484, 0.3453], ["Si", 0.2518, 0.001, 0.3439], ["Si", 0.9978, 0.7502, 0.3437], ["Si", 0.2505, 0.4988, 0.3446], ["Si", 0.5002, 0.2494, 0.346], ["Si", 0.7488, 0.0001, 0.3466], ["Si", 0.4979, 0.7493, 0.3444], ["Si", 0.7468, 0.497, 0.3437], ["Si", 0.125, 0.125, 0.3012], ["Si", 0.375, 0.375, 0.3012], ["Si", 0.125, 0.625, 0.3012], ["Si", 0.375, 0.875, 0.3012], ["Si", 0.625, 0.125, 0.3012], ["Si", 0.875, 0.375, 0.3012], ["Si", 0.625, 0.625, 0.3012], ["Si", 0.875, 0.875, 0.3012], ["Si", 0.0, 0.0, 0.2582], ["Si", 0.25, 0.25, 0.2582], ["Si", 0.0, 0.5, 0.2582], ["Si", 0.25, 0.75, 0.2582], ["Si", 0.5, 0.0, 0.2582], ["Si", 0.75, 0.25, 0.2582], ["Si", 0.5, 0.5, 0.2582], ["Si", 0.75, 0.75, 0.2582], ["Si", 0.125, 0.375, 0.2152], ["Si", 0.375, 0.125, 0.2152], ["Si", 0.125, 0.875, 0.2152], ["Si", 0.375, 0.625, 0.2152], ["Si", 0.625, 0.375, 0.2152], ["Si", 0.875, 0.125, 0.2152], ["Si", 0.625, 0.875, 0.2152], ["Si", 0.875, 0.625, 0.2152], ["Si", 0.0, 0.25, 0.1721], ["Si", 0.25, 0.0, 0.1721], ["Si", 0.0, 0.75, 0.1721], ["Si", 0.25, 0.5, 0.1721], ["Si", 0.5, 0.25, 0.1721], ["Si", 0.75, 0.0, 0.1721], ["Si", 0.5, 0.75, 0.1721], ["Si", 0.75, 0.5, 0.1721], ["Si", 0.125, 0.125, 0.1291], ["Si", 0.375, 0.375, 0.1291], ["Si", 0.125, 0.625, 0.1291], ["Si", 0.375, 0.875, 0.1291], ["Si", 0.625, 0.125, 0.1291], ["Si", 0.875, 0.375, 0.1291], ["Si", 0.625, 0.625, 0.1291], ["Si", 0.875, 0.875, 0.1291], ["Si", 0.0024, 0.0009, 0.0868], ["Si", 0.2491, 0.248, 0.0846], ["Si", 0.003, 0.5012, 0.0847], ["Si", 0.252, 0.7471, 0.0849], ["Si", 0.5043, 0.9979, 0.0842], ["Si", 0.7439, 0.2523, 0.086], ["Si", 0.5046, 0.4992, 0.0878], ["Si", 0.7493, 0.7471, 0.0844], ["Si", 0.1264, 0.3748, 0.0398], ["Si", 0.3827, 0.1293, 0.0415], ["Si", 0.1334, 0.8842, 0.0433], ["Si", 0.3847, 0.6194, 0.0431], ["Si", 0.6377, 0.3961, 0.0432], ["Si", 0.8686, 0.1194, 0.0454], ["Si", 0.627, 0.8697, 0.0383], ["Si", 0.8779, 0.6256, 0.0408], ["Si", 0.9658, 0.2663, 0.0049], ["Si", 0.2848, 0.9793, 0.9992], ["Si", 0.986, 0.7801, 0.0044], ["Si", 0.284, 0.4763, 0.9999], ["Si", 0.4969, 0.2808, 0.0044], ["Si", 0.7761, 0.9776, 0.998], ["Si", 0.4818, 0.7594, 0.9956], ["Si", 0.7937, 0.4919, 0.989], ["O", 0.1902, 0.3554, 0.9238], ["Ta", 0.1757, 0.8509, 0.795], ["O", 0.6138, 0.3847, 0.5559], ["O", 0.441, 0.6966, 0.73], ["Hf", 0.5455, 0.6715, 0.7876], ["O", 0.4549, 0.2068, 0.5355], ["O", 0.454, 0.8288, 0.5496], ["O", 0.2608, 0.5644, 0.8777], ["O", 0.2782, 0.2961, 0.5714], ["O", 0.0166, 0.5554, 0.4705], ["O", 0.7529, 0.7015, 0.9028], ["O", 0.1419, 0.4925, 0.7918], ["O", 0.2103, 0.719, 0.5661], ["Hf", 0.8107, 0.3448, 0.8362], ["Hf", 0.0528, 0.8697, 0.7058], ["O", 0.185, 0.6373, 0.693], ["Ta", 0.1268, 0.3595, 0.5833], ["O", 0.0276, 0.9357, 0.8115], ["Ta", 0.5965, 0.5962, 0.9096], ["O", 0.0465, 0.737, 0.7669], ["O", 0.6079, 0.1335, 0.6919], ["Ta", 0.6057, 0.9885, 0.8206], ["O", 0.7414, 0.2653, 0.4847], ["O", 0.2459, 0.5672, 0.9607], ["O", 0.7795, 0.0134, 0.519], ["O", 0.9055, 0.5578, 0.7185], ["O", 0.7772, 0.9452, 0.8358], ["Ta", 0.2114, 0.0006, 0.8925], ["O", 0.5784, 0.0455, 0.5791], ["O", 0.459, 0.4578, 0.4734], ["Hf", 0.4868, 0.3081, 0.7999], ["Hf", 0.77, 0.6974, 0.6971], ["Hf", 0.1094, 0.6349, 0.5157], ["O", 0.736, 0.467, 0.8831], ["O", 0.6233, 0.6213, 0.4458], ["O", 0.4352, 0.5123, 0.7894], ["O", 0.8826, 0.5387, 0.8304], ["O", 0.947, 0.7448, 0.6789], ["O", 0.7427, 0.6438, 0.6367], ["Ta", 0.5696, 0.2368, 0.5793], ["Ta", 0.8683, 0.583, 0.8942], ["Hf", 0.7937, 0.3552, 0.5361], ["O", 0.4959, 0.273, 0.63], ["O", 0.8868, 0.1749, 0.813], ["O", 0.5814, 0.2164, 0.9681], ["Ta", 0.7448, 0.0384, 0.7012], ["O", 0.2587, 0.9526, 0.8349], ["Hf", 0.0344, 0.56, 0.664], ["O", 0.9643, 0.3864, 0.6711], ["O", 0.4658, 0.2118, 0.9012], ["O", 0.924, 0.9696, 0.7326], ["O", 0.727, 0.218, 0.8802], ["O", 0.3429, 0.3616, 0.8411], ["O", 0.6727, 0.5268, 0.9601], ["O", 0.6958, 0.6543, 0.7544], ["O", 0.0326, 0.6495, 0.8818], ["O", 0.7522, 0.2099, 0.5776], ["O", 0.0507, 0.0496, 0.8932], ["O", 0.5626, 0.6415, 0.8508], ["O", 0.1116, 0.9467, 0.651], ["Ta", 0.8311, 0.6653, 0.5843], ["O", 0.2153, 0.7126, 0.4743], ["O", 0.9049, 0.383, 0.7719], ["O", 0.6914, 0.3985, 0.6995], ["O", 0.5736, 0.9999, 0.8803], ["O", 0.2397, 0.1752, 0.8822], ["O", 0.4953, 0.016, 0.4808], ["Ta", 0.6291, 0.1325, 0.9165], ["O", 0.8831, 0.384, 0.4411], ["Ta", 0.8796, 0.0175, 0.7955], ["Hf", 0.77, 0.0184, 0.5835], ["O", 0.9592, 0.7343, 0.5365], ["O", 0.2597, 0.0097, 0.5664], ["O", 0.8837, 0.8779, 0.9864], ["O", 0.902, 0.5314, 0.9488], ["O", 0.7131, 0.0277, 0.7667], ["O", 0.0601, 0.7325, 0.9623], ["Ta", 0.1646, 0.6708, 0.9202], ["Ta", 0.3735, 0.6974, 0.5754], ["O", 0.4086, 0.5482, 0.5534], ["O", 0.9714, 0.3316, 0.8751], ["O", 0.2478, 0.0288, 0.9513], ["O", 0.7883, 0.5429, 0.5481], ["O", 0.1253, 0.1221, 0.4446], ["O", 0.3626, 0.8698, 0.4416], ["Ta", 0.8538, 0.3577, 0.7151], ["O", 0.0915, 0.1895, 0.6078], ["O", 0.1583, 0.4617, 0.6291], ["O", 0.9918, 0.9413, 0.4723], ["O", 0.2053, 0.9107, 0.742], ["O", 0.278, 0.7066, 0.8057], ["O", 0.7308, 0.0328, 0.9521], ["O", 0.4754, 0.4653, 0.9062], ["O", 0.7726, 0.8295, 0.5708], ["Ta", 0.8753, 0.8767, 0.5093], ["O", 0.9673, 0.3506, 0.5557], ["O", 0.9694, 0.9824, 0.5688], ["O", 0.9799, 0.6113, 0.6071], ["O", 0.7081, 0.8648, 0.6986], ["O", 0.1793, 0.4717, 0.5349], ["O", 0.8446, 0.1888, 0.7146], ["Hf", 0.5324, 0.3109, 0.6905], ["O", 0.8493, 0.3503, 0.9907], ["Ta", 0.3595, 0.6225, 0.6869], ["Ta", 0.1133, 0.0257, 0.5978], ["Hf", 0.4346, 0.0095, 0.5385], ["O", 0.2684, 0.2894, 0.4755], ["O", 0.4003, 0.7013, 0.6356], ["Hf", 0.9775, 0.5638, 0.7793], ["O", 0.8092, 0.0285, 0.6452], ["O", 0.4236, 0.4687, 0.6831], ["O", 0.229, 0.8209, 0.9039], ["O", 0.3821, 0.3664, 0.9787], ["O", 0.3782, 0.8663, 0.9872], ["O", 0.781, 0.7866, 0.4716], ["O", 0.5143, 0.1302, 0.8101], ["Hf", 0.3559, 0.3828, 0.5192], ["Ta", 0.284, 0.5364, 0.8207], ["O", 0.4413, 0.2832, 0.7421], ["Ta", 0.0748, 0.234, 0.9059], ["Ta", 0.3579, 0.3405, 0.9026], ["O", 0.0163, 0.2065, 0.96], ["O", 0.6574, 0.355, 0.8025], ["O", 0.5275, 0.8528, 0.7996], ["O", 0.5134, 0.7082, 0.947]]}, "definitions": "The barrier for holes is the channel's valence edge less the insulator's, and that for electrons is the insulator's conduction edge less the channel's. By our own rule, the glass's valence edge passes over one filled level for every 20 anions, which in oxides usually puts it 0.2 to 0.7 eV under the highest, and with nitrogen can put it further. Its conduction edge passes over up to as many empty levels that are spread over fewer than ten atoms.", "run_times": ["r²SCAN and HSE06 on the channel's crystal in our DFT code (8 atoms): 26 s on 16 vCPUs (Intel Xeon).", "melt, quench and vibrations of the glass with PET-MAD, 6 runs (99 atoms): 2,014 to 2,420 s each on 4 vCPUs (AMD EPYC).", "r²SCAN relaxation of the glass in our DFT code, 6 runs (99 atoms): 110 to 450 s each on 16 vCPUs (AMD EPYC, Intel Xeon).", "levels of the glass in our DFT code, once with HSE06 and twice with dielectric-dependent PBE0, 6 runs (99 atoms): 310 to 580 s each on 16 vCPUs (AMD EPYC, Intel Xeon).", "melt and quench of the insulator on the channel with PET-MAD, 10 runs (213 atoms): 583 to 1,486 s each on 16 vCPUs (AMD EPYC, Intel Xeon).", "r²SCAN relaxation of the stack in our DFT code, 10 runs (213 atoms): 142 to 444 s each on 16 vCPUs (AMD EPYC, Intel Xeon)."]}